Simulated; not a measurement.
{"stack_from_the_bottom_up": "W(110) | about 7.5 H atoms per nm² | W(110)", "subject": "The electrical resistance and the adhesion of a join that holds foreign atoms, such as an etch, a precursor or the air leaves, as at the floor of a via in a chip's wiring.", "series": ["Conductors on both sides of about 7.5 H atoms per nm² (what changes is the conductor)", "H between two crystals of W(110) (what changes is its amount)", "About 7.5 foreign atoms per nm² between two crystals of W(110) (what changes is their element)"], "method": {"structure": "Plane-wave PAW r²SCAN in our DFT code, at 0 K, with a smooth cutoff centred on 510 eV and no spin–orbit coupling. The slab has 83 atoms and 57 Å², with vacuum beyond it and a dipole correction. Its crystals share one plane lattice, at which each bulk was relaxed along the normal. Each lead's outer planes keep that bulk's spacing, and the upper ones move as one block. The rest was relaxed with 14 k-points in the plane and 0.2 eV of Gaussian smearing, without spin.", "search": "The learned potentials PET-MAD-XS and PET-MAD proposed forms, in 990 relaxations and short anneals. Those varied each crystal's translation and twin, the foreign atoms' places, and the number of each lead's atoms at its face (by whole formula units), which come from or go to its bulk. 2 of 4 independent searches ended within 0.01 J/m² of PET-MAD's lowest. r²SCAN relaxed 12 forms, and the lowest that kept both leads' crystals whole is given. The faces, their orientation and the repeat were chosen, and the foreign atoms were kept at the join and from forming a gas's molecules, so their loss wasn't tried.", "resistance": "Landauer transmission at zero bias between two semi-infinite perfect crystals, from plane-wave PAW DFT in our DFT code, in r²SCAN, PBEsol, LAK (the meta-GGA of Lebeda, Aschebrock and Kümmel) and PBEsol+SOC (with spin–orbit coupling), all on one structure. The junction's potential comes from a slab of 163 atoms, with about 15 Å or more of each crystal, k-points that span 38 Å or more, a Gaussian smearing of 0.1 eV and no search for lower electronic states. Each crystal's potential comes from a bulk run of its own. The plane waves fade out smoothly around 510 eV in r²SCAN, 480 eV in PBEsol, 570 eV in LAK and 480 eV in PBEsol+SOC. The conductance per area, G, is averaged over the electrons' energies at 300 K, with the atoms at rest, and is summed over 100 inequivalent k-points in r²SCAN, on a fixed mesh of 14×14. With G₁ and G₂ the perfect crystals' ballistic conductances, the specific resistance is 1/G − (1/G₁ + 1/G₂)/2, a formula that takes the arriving electrons' directions to be randomised. 1 fΩ m² is 10⁻¹⁵ Ω m².", "adhesion": "The work of separation is the least that was found for a cut at the join, with the foreign atoms free to take any place on either face, so a fast crack may need more. The leads' atoms only relax after each such move, though that can rebuild a face. None comes from or goes to the bulk on parting, so the faces keep any vacancies of the join. The potentials relaxed 698 partings, and r²SCAN their best 6. Those came from two independent searches, whose works agreed within 0.01 J/m². They tried other places for the foreign atoms only in cuts that ran among them or within about a plane of the nearest, though then from any depth, and only relaxed the other cuts. Each half keeps the stack's plane lattice, and was shaken and relaxed by r²SCAN, with no other search for reconstructions. The energies are single points with 30 k-points and 0.15 eV of smearing, extrapolated to none, each with a search for lower electronic states, which tries other magnetic orders in r²SCAN only. PBEsol and RPBE use r²SCAN's structures, scaled evenly to their own mean volume of the two leads."}, "checks_and_errors": {"resistance": "This method missed its lab check. On sharp joins of 27 pairs of elemental metals, the main method differed from the resistances measured in cold, mostly sputtered multilayers by a factor of 1.8 on average, with 16 too high, and several off by over threefold. A magnet counted by a quarter of the sum of its two spins' resistances. Without the 4 pairs that mix most in those samples the mean factor was 1.6. Where two pairs' measurements differ by over 75%, it ordered them rightly 83% of the time. Through a layer of h-BN it was many orders of magnitude under the one measurement, whose transferred sheet may not have been in clean contact. We found no usable measurement for a conducting liner, a residue or a compound's join. As a second code, SIESTA with TBtrans repeated 88 of our smaller junctions in PBEsol, on the same structures and by the same formula. Of those, 53 had a liner or residue, and 81 were drawn at random. It gave no result on 2 more. It hadn't finished 2 more. Our DFT code's whole resistance differed from SIESTA's by a median 1.9%, and by at most 17%.", "adhesion": "Works of adhesion missed our lab check, on 12 similar pairs, nearly all with Cu. Clean cells at 0 K differed from the measurements, most of which were made hot, by 99% of their size on average (10 too high).", "our_tests_of_these_stacks": "In 12 stacks, longer leads with refined k-points moved the resistance by under 4%, but by 9% through graphene. In eight, denser k-points moved the work by under 1%. The structure is far less sure. Nearly tied forms have differed twofold in resistance. In ten such joins a repeat of 1.6 to 2 times the area, with nearly the same amount, changed the resistance by a median 11% and by up to 33%. It changed the work by a median 11% and by up to 43%, except that the weakest join's doubled. Those changes include any misses of the searches. In 12 drawn at random, a search of twice the effort from another seed ended over 0.01 J/m² lower twice and higher twice, by up to 0.09 J/m² (about 4% of a typical work). ", "limits": "A join with foreign atoms is in the lowest form that was found with the conductors' faces free to rearrange, and not as a process would leave it. Leads of one conductor are aligned or twinned, so their clean join has no ordinary grain boundary and little or no resistance, whereas two conductors' has its own. The repeat is too small for wide islands. Semilocal functionals can make an oxide or a halide conduct too well."}, "layers_in_r²SCAN": {"lower W": {"crystal": "bcc", "surface_cells": 8, "principal_strains_in_the_plane_percent": [0.0, 0.0], "strain_along_the_normal_percent": 0.0}, "H": {"atoms": {"H": 4}, "atoms_per_nm2": 7.0, "range_of_their_heights_A": 0.99}, "upper W": {"crystal": "bcc", "surface_cells": 8, "principal_strains_in_the_plane_percent": [0.0, 0.0], "strain_along_the_normal_percent": 0.0, "least_angle_between_its_closest_rows_and_those_of_the_crystal_below_deg": 0}, "the_conductor's_atoms_at_the_join_beyond_two_perfect_faces": -1}, "resistance": {"by_method": {"r²SCAN": {"specific_resistance_fOhm_m2": 0.491, "conductance_per_fOhm_m2": 0.5746, "perfect_crystal's_ballistic_conductance_per_fOhm_m2": 0.801, "percent_of_channels_reflected": 28.2, "change_in_the_resistance_on_every_other_k_point_percent": 1.4}, "PBEsol": {"specific_resistance_fOhm_m2": 0.412, "conductance_per_fOhm_m2": 0.6511, "perfect_crystal's_ballistic_conductance_per_fOhm_m2": 0.89, "percent_of_channels_reflected": 26.8, "change_in_the_resistance_on_every_other_k_point_percent": 3.2}, "LAK": {"specific_resistance_fOhm_m2": 0.587, "conductance_per_fOhm_m2": 0.4955, "perfect_crystal's_ballistic_conductance_per_fOhm_m2": 0.699, "percent_of_channels_reflected": 29.1, "program's_estimate_of_the_k_sum's_error_in_the_conductance_percent": 0.9}, "PBEsol+SOC": {"specific_resistance_fOhm_m2": 0.55, "conductance_per_fOhm_m2": 0.5292, "perfect_crystal's_ballistic_conductance_per_fOhm_m2": 0.746, "percent_of_channels_reflected": 29.1, "change_in_the_resistance_on_every_other_k_point_percent": 0.5}}, "range_across_methods_as_percent_of_their_mean": 34.2, "what_it_adds_to_a_via_of_10_by_10_nm_in_r²SCAN_ohm": 4.91}, "adhesion": {"the weakest cut": {"work_of_separation_J_m2": {"r²SCAN": 5.79, "PBEsol": 6.0, "RPBE": 5.01}, "H_atoms_on_each_half": {"lower": 4, "upper": 0}, "outer_layers_of_each_relaxed_half_ending_at_its_face": {"lower": "8 W / 7 W / 4 H", "upper": "8 W / 8 W"}, "work_functions_of_the_parted_faces_in_r²SCAN_eV": {"lower half": 4.58, "upper half": 4.89}}}, "other_low_forms": [{"r²SCAN_energy_over_the_given_form_J_m2": 0.009, "r²SCAN_specific_resistance_fOhm_m2": 0.475}, {"r²SCAN_energy_over_the_given_form_J_m2": 0.01, "r²SCAN_specific_resistance_fOhm_m2": 0.485}], "with_copper_for_comparison": {"Cu(111) | about 7.5 H atoms per nm² | Cu(111)": {"specific_resistance_fOhm_m2": {"r²SCAN": 0.146, "PBEsol": 0.135, "LAK": 0.157}, "work_of_separation_J_m2": {"r²SCAN": 2.2, "PBEsol": 2.46, "RPBE": 1.49}}}, "bonds_and_charges_in_r²SCAN": {"H": {"its_atoms": {"H": {"atoms": 4, "mean_bader_charge_e": -0.43}}, "their_neighbours": {"H-H": {"shortest_A": 1.97}, "H-W": {"shortest_A": 1.88, "within_2.11_A": {"for_each_atom": 3.0, "mean_A": 1.97}}}, "the_leads'_atoms_within_its_range_of_heights": {"W": {"atoms": 7, "mean_bader_charge_e": 0.12}}, "the_leads'_atoms_that_it_touches_beyond_that_range": {"W": {"atoms": 4, "mean_bader_charge_e": 0.1}}}, "the leads' deeper relaxed planes": {"lower W": {"W": {"atoms": 16, "mean_bader_charge_e": 0.01}}, "upper W": {"W": {"atoms": 14, "mean_bader_charge_e": 0.04}}}, "net_bader_charge_e_per_nm2": {"H": -3.0}}, "notes": ["From the bottom up, the repeat's layers of atoms around the H are 8 W / 8 W / 7 W + 2 H / 2 H / 8 W / 8 W, with 2.2, 2.2, 0.7, 1.6 and 2.2 Å between their mean heights. The plane there that the fewest bonds between the leads' atoms cross has 88% as many as in the lower crystal, counting a bond as fading from 2.83 to 3.16 Å."], "structure": {"about": "The relaxed slab. Its first 16 atoms and its next 16 are perfect crystal, which the lower and the upper lead continue.", "cell_A": [[7.7624, 0.0, 0.0], [2.5875, 7.3185, 0.0], [0.0, 0.0, 34.0]], "atoms_A": [["W", 5.175, 3.659, 8.741], ["W", 5.175, 6.404, 8.741], ["W", 2.587, 1.83, 8.741], ["W", 2.587, 4.574, 8.741], ["W", 0.0, 0.0, 8.741], ["W", 7.762, 2.744, 8.741], ["W", 7.762, 5.489, 8.741], ["W", 5.175, 0.915, 8.741], ["W", 6.469, 4.574, 6.5], ["W", 3.881, 0.0, 6.5], ["W", 3.881, 2.744, 6.5], ["W", 3.881, 5.489, 6.5], ["W", 1.294, 0.915, 6.5], ["W", 1.294, 3.659, 6.5], ["W", 9.056, 6.404, 6.5], ["W", 6.469, 1.83, 6.5], ["W", 1.296, 0.916, 24.442], ["W", 3.884, 5.49, 24.442], ["W", 3.884, 2.746, 24.442], ["W", 3.884, 0.001, 24.442], ["W", 6.471, 4.575, 24.442], ["W", 6.471, 1.831, 24.442], ["W", 9.058, 6.405, 24.442], ["W", 1.296, 3.661, 24.442], ["W", 2.59, 1.831, 26.683], ["W", 5.177, 6.405, 26.683], ["W", 5.177, 3.661, 26.683], ["W", 5.177, 0.916, 26.683], ["W", 7.765, 5.49, 26.683], ["W", 7.765, 2.746, 26.683], ["W", 0.002, 0.001, 26.683], ["W", 2.59, 4.575, 26.683], ["W", 1.295, 0.918, 15.454], ["W", 1.297, 3.651, 15.468], ["W", 9.056, 6.4, 15.459], ["W", 6.47, 1.83, 15.472], ["W", 6.472, 4.577, 15.459], ["W", 3.881, 0.009, 15.468], ["W", 3.883, 2.742, 15.454], ["W", 3.883, 5.489, 15.468], ["W", 2.589, 1.83, 13.225], ["W", 2.588, 4.578, 13.22], ["W", 0.006, 0.002, 13.232], ["W", 7.759, 2.745, 13.221], ["W", 7.764, 5.489, 13.232], ["W", 5.18, 0.914, 13.221], ["W", 5.172, 3.657, 13.232], ["W", 5.177, 6.4, 13.22], ["W", 3.881, 2.744, 10.986], ["W", 3.882, 5.489, 10.991], ["W", 1.295, 0.915, 10.986], ["W", 1.294, 3.66, 10.986], ["W", 9.057, 6.404, 10.983], ["W", 6.469, 1.83, 10.99], ["W", 6.469, 4.574, 10.983], ["W", 3.882, -0.001, 10.986], ["W", 7.764, 5.489, 17.707], ["W", 7.757, 2.75, 17.703], ["W", 10.331, 7.305, 17.707], ["W", 2.585, 4.565, 17.703], ["W", 5.185, 0.91, 17.703], ["W", 5.181, 6.413, 17.703], ["W", 5.198, 3.673, 17.707], ["W", 9.05, 6.396, 19.96], ["W", 1.297, 3.654, 19.964], ["W", 1.271, 0.897, 19.994], ["W", 3.883, 5.489, 19.951], ["W", 3.908, 2.762, 19.994], ["W", 3.883, 0.005, 19.964], ["W", 6.479, 4.582, 19.96], ["W", 6.471, 1.83, 19.949], ["W", 0.009, 0.005, 22.181], ["W", 2.588, 4.58, 22.203], ["W", 2.59, 1.83, 22.199], ["W", 5.18, 6.399, 22.203], ["W", 5.171, 3.655, 22.181], ["W", 5.182, 0.911, 22.202], ["W", 7.765, 5.489, 22.195], ["W", 7.76, 2.75, 22.202], ["H", 1.617, 0.878, 17.387], ["H", 1.859, 2.809, 18.379], ["H", 3.562, 2.781, 17.387], ["H", 3.321, 0.849, 18.377]]}, "run_times": ["r²SCAN relaxation of a bulk crystal, in our DFT code (1 atoms): 4 s on 8 vCPUs (AMD EPYC).", "r²SCAN relaxation of the bulk crystals on their common plane lattice, in our DFT code (1 atoms): 9 s on 16 vCPUs (AMD EPYC).", "search for the stack's forms with the learned potentials PET-MAD-XS and PET-MAD, 4 runs (83 to 84 atoms): 734 to 1,479 s each on 16 vCPUs (AMD EPYC, Intel Xeon).", "r²SCAN relaxation of the stack, in our DFT code, 12 runs (83 to 84 atoms): 16 to 21 s each on one H200.", "r²SCAN single point of a strained bulk crystal, in our DFT code (1 atoms): 14 s on 16 vCPUs (AMD EPYC).", "r²SCAN single point, in our DFT code, 3 runs (83 atoms): 34 s each on one H200.", "search for the weakest cut with the learned potentials PET-MAD-XS and PET-MAD, 2 runs (83 atoms): 76 to 95 s each on 16 vCPUs (AMD EPYC, Intel Xeon).", "r²SCAN relaxation of one of the parted halves, in our DFT code, 8 runs (40 to 51 atoms): 8 to 14 s each on one H200.", "r²SCAN relaxation of one of the parted halves, in our DFT code, 4 runs (32 to 34 atoms): 35 to 48 s each on 16 vCPUs (AMD EPYC).", "r²SCAN single point, in our DFT code, 2 runs (32 to 51 atoms): 428 to 431 s each on 16 vCPUs (AMD EPYC).", "PBEsol relaxation of a bulk crystal, in our DFT code (1 atoms): 8 s on 16 vCPUs (AMD EPYC).", "PBEsol single point, in our DFT code, 3 runs (32 to 83 atoms): 155 to 449 s each on 16 vCPUs (AMD EPYC).", "RPBE relaxation of a bulk crystal, in our DFT code (1 atoms): 7 s on 16 vCPUs (AMD EPYC).", "RPBE single point, in our DFT code, 3 runs (32 to 83 atoms): 168 to 540 s each on 16 vCPUs (AMD EPYC).", "r²SCAN transmission in our DFT code, 3 runs (163 atoms): 72 to 73 s each on one H200.", "PBEsol transmission in our DFT code (163 atoms): 68 s on one H200.", "LAK transmission in our DFT code (163 atoms): 84 s on one H200.", "LAK transmission in our DFT code (163 atoms): 9,220 s on 32 vCPUs (AMD EPYC 9755).", "PBEsol+SOC transmission in our DFT code (163 atoms): 330 s on one H200."]}